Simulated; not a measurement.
{"material": "amorphous SiO₂/largely crystalline HfO₂ with an oxide layer of 50% Dy and 50% Sm", "family": "dipole layers between amorphous silica and largely crystalline hafnia", "design": {"dopant": "Dy", "codopant": "Sm", "share": 50}, "added_cations_1e14_per_cm2": {"Dy": 3.63, "Sm": 3.63}, "method": "Learned potentials made this structure. NEP89 quenched the two films, and PET-MAD relaxed them, and then, with every mass set to 25 u, melted the middle of the stack at 5000 K, held it at 3200 K for 4.5 ps, cooled it to 1400 K in 9 ps and then to 100 K, and relaxed it. r²SCAN in our DFT code at 500 eV (PAW, Γ point, dipole correction) then relaxed it for up to 12 steps, towards 0.12 eV/Å. Atoms tagged 0 stayed where the potentials put them, and those tagged 2 moved as one body. The undoped stacks' and crystalline oxides' values were calculated beforehand in our DFT code, with the same PAW files. A threshold shift is the vacuum step of a blank, which is the same stack with a layer of HfO₂, less this stack's. The learned potential is poor for open 4f shells, so it melted Y in place of Dy, and only the DFT relaxation tells the two apart. There Dy is trivalent, with its 4f electrons held in the core, so their levels are left out of the gap. The learned potential is poor for open 4f shells, so it melted Y in place of Sm, and only the DFT relaxation tells the two apart. There Sm is trivalent, with its 4f electrons held in the core, so their levels are left out of the gap.", "check_against_measurements": "This method missed its check: for six elements, differences between mean shifts were 0.32 V off, where 0.25 was allowed and predicting no change gives 0.44. That supports a large change's direction, and not its size. The other quantities are unchecked. Measured with Dy alone, in other stacks: about −0.25 V from a 1 nm cap, of which an unknown share reached the interface (Van Elshocht et al., Journal of Vacuum Science and Technology B 27, 209, 2009). No measured shift was compared for Sm.", "limits": "There is no silicon channel, gate metal or fixed charge, and the layer was put at the interface by hand. The potentials have no explicit long-range electrostatics. PET-MAD's energies favour large dipoles more than r²SCAN's do, so it probably exaggerates differences between layers. The slab's free faces can set its gap. The melt's height is fixed by an assumed volume for each oxide, which the added thickness mostly repeats.", "note": "This is one small glass. Its step scatters from glass to glass by 0.6 to 1.2 V, depending on the layer, so only the mean of many is a prediction. A state's shares are as our DFT code divides it among the atoms, and another division would give other shares.", "caution": "Some of these results are doubtful; see the notes after them.", "zero_of_the_shifts": "The blank only adds HfO₂ to HfO₂, which should shift nothing, yet its vacuum step lies 0.26 ± 0.05 V from that of the stack with no layer, for an unknown cause. So the zero of these shifts is unsure by about that much, and those from the blank were mostly more negative than the measured ones.", "threshold_shift_of_all_cells_V": {"mean": -0.524, "standard_error": 0.077, "cells": 128, "mean_from_the_stack_with_no_layer": -0.259}, "r2SCAN": {"vacuum_step_hafnia_less_silica_eV": -1.413, "slab_gap_eV": 4.188, "highest_filled_state_shares": {"Si": 0.0, "O": 0.95, "Hf": 0.01, "Dy": 0.03, "Sm": 0.01}, "lowest_empty_state_shares": {"Si": 0.0, "O": 0.43, "Hf": 0.55, "Dy": 0.01, "Sm": 0.01}, "threshold_shift_V": -0.281, "largest_force_left_eV_per_angstrom": 0.1, "dopants": {"Dy": {"effective_coordination_number": 4.87, "oxygen_bond_angstrom": 2.247, "share_of_its_oxygens_on_Si": 0.5, "share_of_its_oxygens_on_Hf": 0.44}, "Sm": {"effective_coordination_number": 5.55, "oxygen_bond_angstrom": 2.336, "share_of_its_oxygens_on_Si": 0.42, "share_of_its_oxygens_on_Hf": 0.53}}, "Si_O_Si_bridges": 43, "oxygens_on_one_Si": 10, "O_O_bonds": 0}, "structure_from_the_learned_potentials": {"cell_angstrom": [10.5, 10.5, 30.0], "elements": "Si O O O O O Si O O O O O Si Si O Si O O O Si O O O Si O Si Si Si O O Si Si O Si Si Si O O O Si Si O Si O O Si O O O O O Si O Si O O O O Si O Si O Si O O O O O O O O O O O O O O O Hf Hf O O O O O Hf Hf Hf Hf O O O O O O O Hf O Hf Hf O Hf O Hf Hf O O O O O Hf O O O O O O Hf O O O Hf O O Hf Hf O Hf O O Hf O Hf Hf O Hf O O O O O O Hf Hf Dy O O Sm O O O Sm O O O O Dy O Dy Sm O Dy Sm O", "tags": "11011111001111111000010010000111011000100000100000101010101000101110011111122212122121211121221121222221222111211212211212111112221221221112221111111111111111111111", "positions_angstrom": [[10.476, 1.527, 12.001], [0.717, 4.764, 12.847], [5.498, 1.942, 8.059], [6.399, 6.947, 14.263], [10.241, 0.034, 12.437], [3.575, 7.627, 10.267], [2.432, 6.689, 9.684], [8.913, 4.781, 14.026], [8.62, 5.064, 6.959], [3.021, 6.167, 8.265], [3.817, 1.433, 12.818], [6.426, 5.035, 11.689], [4.832, 8.443, 10.776], [6.54, 0.263, 13.608], [2.777, 6.415, 13.249], [9.44, 5.947, 15.145], [5.4, 7.689, 12.084], [2.45, 4.68, 6.056], [6.457, 4.384, 8.288], [3.416, 8.642, 6.52], [3.221, 0.674, 7.699], [8.043, 5.971, 9.553], [1.993, 8.897, 7.316], [6.089, 3.212, 7.237], [9.064, 4.719, 11.387], [8.752, 9.887, 7.581], [2.376, 6.126, 6.75], [6.188, 8.374, 8.071], [5.011, 3.895, 6.233], [4.111, 1.69, 10.203], [2.155, 5.255, 12.35], [4.63, 0.897, 11.538], [9.232, 0.253, 6.282], [7.776, 5.677, 11.124], [9.722, 4.212, 12.726], [0.744, 7.982, 7.843], [3.233, 3.182, 8.052], [9.786, 8.64, 7.754], [1.073, 7.529, 9.374], [7.53, 5.58, 8.075], [8.826, 3.444, 6.86], [0.48, 1.343, 7.899], [0.002, 1.269, 6.34], [3.533, 9.895, 5.49], [2.143, 5.523, 10.759], [3.462, 3.5, 6.452], [7.404, 2.807, 6.389], [4.726, 8.61, 7.453], [8.807, 0.345, 8.9], [3.287, 2.171, 5.546], [5.729, 5.674, 17.551], [3.953, 1.818, 8.601], [1.483, 2.078, 12.104], [2.821, 0.724, 6.093], [3.174, 3.974, 12.689], [9.991, 2.781, 5.933], [7.217, 9.271, 13.206], [9.069, 2.975, 8.402], [6.808, 7.717, 12.918], [6.768, 6.92, 7.653], [9.789, 1.638, 8.959], [0.836, 6.633, 6.912], [2.621, 2.465, 13.151], [7.237, 9.408, 7.407], [4.267, 9.87, 11.222], [10.179, 1.874, 10.461], [9.598, 2.61, 12.904], [3.229, 7.18, 5.839], [1.272, 0.677, 5.579], [7.971, 7.097, 11.97], [6.155, 0.934, 12.133], [6.018, 8.559, 9.675], [5.736, 3.685, 14.862], [9.525, 5.343, 20.815], [6.108, 1.642, 19.919], [10.126, 5.366, 24.461], [2.069, 5.372, 24.5], [7.638, 3.624, 22.692], [2.844, 2.098, 18.748], [0.921, 0.116, 24.081], [3.604, 8.968, 20.84], [10.164, 3.616, 22.504], [2.071, 8.865, 24.5], [4.03, 2.092, 16.967], [4.871, 5.378, 24.442], [10.335, 0.068, 20.366], [3.502, 8.871, 22.966], [10.444, 3.47, 20.399], [4.76, 4.09, 16.622], [0.956, 8.909, 20.804], [4.873, 1.877, 24.444], [8.766, 7.237, 18.893], [10.163, 7.118, 22.504], [4.912, 7.123, 22.484], [3.445, 8.702, 15.767], [3.75, 1.956, 20.765], [8.754, 5.374, 22.988], [0.669, 9.828, 18.528], [8.754, 1.874, 22.988], [0.922, 7.118, 24.083], [7.64, 7.126, 22.693], [6.162, 0.126, 24.076], [4.871, 8.875, 24.44], [10.416, 0.621, 17.062], [0.923, 3.617, 24.083], [2.383, 0.118, 22.682], [4.911, 3.621, 22.487], [9.588, 2.287, 16.303], [6.895, 3.063, 17.324], [6.98, 4.057, 19.902], [6.164, 3.625, 24.075], [1.306, 6.787, 19.386], [3.412, 0.09, 18.832], [7.311, 5.376, 24.505], [9.022, 1.904, 20.789], [2.386, 3.621, 22.685], [10.127, 8.874, 24.46], [7.819, 9.031, 18.734], [9.38, 3.603, 18.693], [2.073, 1.867, 24.5], [0.308, 10.05, 15.554], [6.164, 7.125, 24.072], [1.518, 3.978, 19.186], [8.656, 5.23, 16.381], [2.36, 8.77, 19.274], [10.147, 7.248, 20.414], [3.477, 7.408, 18.242], [3.503, 1.87, 22.968], [7.314, 1.877, 24.51], [7.636, 0.127, 22.694], [5.154, 3.578, 20.477], [7.311, 8.877, 24.506], [3.502, 5.373, 22.968], [4.831, 0.032, 20.36], [2.383, 7.121, 22.681], [8.754, 8.876, 22.986], [6.156, 9.306, 19.634], [1.456, 1.814, 17.323], [5.336, 0.078, 14.622], [4.91, 0.124, 22.487], [10.131, 1.868, 24.457], [10.162, 0.114, 22.501], [2.939, 5.58, 18.962], [7.732, 2.296, 18.971], [0.534, 3.884, 16.976], [7.833, 0.919, 14.326], [4.294, 5.788, 15.4], [5.366, 7.608, 16.302], [2.656, 4.886, 17.027], [3.819, 5.205, 20.783], [4.164, 3.754, 18.753], [5.085, 5.256, 13.408], [8.901, 8.999, 20.747], [1.05, 1.657, 20.104], [7.132, 8.647, 16.992], [8.78, 0.406, 18.542], [2.405, 6.778, 15.445], [0.492, 5.627, 15.544], [3.464, 0.512, 15.54], [7.81, 2.995, 15.255], [9.319, 7.435, 14.624], [9.356, 9.556, 14.072], [7.723, 5.386, 18.305], [2.305, 2.276, 14.686]]}, "structure_after_r2SCAN": {"cell_angstrom": [10.5, 10.5, 30.0], "elements": "Si O O O O O Si O O O O O Si Si O Si O O O Si O O O Si O Si Si Si O O Si Si O Si Si Si O O O Si Si O Si O O Si O O O O O Si O Si O O O O Si O Si O Si O O O O O O O O O O O O O O O Hf Hf O O O O O Hf Hf Hf Hf O O O O O O O Hf O Hf Hf O Hf O Hf Hf O O O O O Hf O O O O O O Hf O O O Hf O O Hf Hf O Hf O O Hf O Hf Hf O Hf O O O O O O Hf Hf Dy O O Sm O O O Sm O O O O Dy O Dy Sm O Dy Sm O", "tags": "11011111001111111000010010000111011000100000100000101010101000101110011111122212122121211121221121222221222111211212211212111112221221221112221111111111111111111111", "positions_angstrom": [[10.573, 1.612, 12.001], [1.004, 4.743, 12.936], [5.498, 1.942, 8.059], [6.748, 7.084, 14.229], [10.376, 0.141, 12.522], [3.654, 7.611, 10.297], [2.48, 6.713, 9.688], [9.197, 4.969, 13.999], [8.62, 5.064, 6.959], [3.021, 6.167, 8.265], [3.867, 1.366, 12.848], [6.815, 5.01, 11.709], [4.924, 8.417, 10.803], [6.727, 0.328, 13.57], [3.059, 6.407, 13.207], [9.813, 6.075, 15.129], [5.602, 7.667, 12.067], [2.45, 4.68, 6.056], [6.457, 4.384, 8.288], [3.416, 8.642, 6.52], [3.221, 0.674, 7.699], [8.171, 5.973, 9.491], [1.993, 8.897, 7.316], [6.089, 3.212, 7.237], [9.466, 4.946, 11.34], [8.752, 9.887, 7.581], [2.376, 6.126, 6.75], [6.188, 8.374, 8.071], [5.011, 3.895, 6.233], [4.146, 1.642, 10.208], [2.392, 5.25, 12.334], [4.705, 0.883, 11.552], [9.232, 0.253, 6.282], [8.073, 5.759, 11.086], [9.976, 4.346, 12.711], [0.744, 7.982, 7.843], [3.233, 3.182, 8.052], [9.786, 8.64, 7.754], [1.12, 7.552, 9.381], [7.53, 5.58, 8.075], [8.826, 3.444, 6.86], [0.48, 1.343, 7.899], [0.002, 1.269, 6.34], [3.533, 9.895, 5.49], [2.228, 5.532, 10.757], [3.462, 3.5, 6.452], [7.404, 2.807, 6.389], [4.726, 8.61, 7.453], [8.807, 0.345, 8.9], [3.287, 2.171, 5.546], [6.063, 5.876, 17.59], [3.953, 1.818, 8.601], [1.586, 2.164, 12.07], [2.821, 0.724, 6.093], [3.406, 3.949, 12.594], [9.991, 2.781, 5.933], [7.43, 9.382, 13.093], [9.069, 2.975, 8.402], [7.058, 7.814, 12.845], [6.768, 6.92, 7.653], [9.789, 1.638, 8.959], [0.836, 6.633, 6.912], [2.742, 2.506, 13.12], [7.237, 9.408, 7.407], [4.386, 9.838, 11.294], [10.222, 1.87, 10.455], [9.712, 2.75, 12.871], [3.229, 7.18, 5.839], [1.272, 0.677, 5.579], [8.195, 7.222, 11.855], [6.233, 1.016, 12.135], [6.065, 8.567, 9.669], [6.009, 3.795, 14.901], [10.02, 5.602, 20.87], [6.593, 1.865, 19.95], [10.683, 5.619, 24.517], [2.626, 5.625, 24.556], [8.194, 3.877, 22.748], [3.271, 2.309, 18.796], [1.478, 0.369, 24.137], [4.121, 9.218, 20.897], [10.721, 3.868, 22.559], [2.627, 9.118, 24.556], [4.36, 2.309, 16.942], [5.428, 5.631, 24.498], [10.838, 0.319, 20.431], [4.059, 9.124, 23.022], [10.912, 3.725, 20.447], [5.113, 4.29, 16.655], [1.477, 9.167, 20.868], [5.429, 2.13, 24.5], [9.321, 7.518, 18.945], [10.72, 7.371, 22.56], [5.469, 7.376, 22.539], [3.631, 8.895, 15.803], [4.243, 2.187, 20.824], [9.311, 5.626, 23.044], [1.158, 10.078, 18.593], [9.311, 2.127, 23.044], [1.479, 7.371, 24.138], [8.196, 7.378, 22.748], [6.719, 0.379, 24.131], [5.428, 9.128, 24.496], [10.822, 0.816, 17.127], [1.48, 3.87, 24.138], [2.94, 0.371, 22.738], [5.468, 3.874, 22.543], [9.947, 2.458, 16.406], [7.282, 3.264, 17.378], [7.44, 4.264, 19.965], [6.721, 3.878, 24.131], [1.827, 7.042, 19.445], [3.917, 0.329, 18.884], [7.868, 5.628, 24.561], [9.533, 2.145, 20.839], [2.943, 3.874, 22.741], [10.684, 9.127, 24.516], [8.313, 9.274, 18.795], [9.835, 3.861, 18.746], [2.63, 2.12, 24.556], [0.551, 10.211, 15.612], [6.721, 7.378, 24.128], [1.972, 4.231, 19.237], [9.084, 5.372, 16.398], [2.871, 9.02, 19.34], [10.673, 7.506, 20.473], [4.026, 7.666, 18.338], [4.06, 2.123, 23.024], [7.871, 2.13, 24.566], [8.192, 0.38, 22.75], [5.604, 3.796, 20.514], [7.868, 9.13, 24.562], [4.059, 5.626, 23.024], [5.342, 0.273, 20.415], [2.94, 7.374, 22.737], [9.31, 9.129, 23.042], [6.66, 9.521, 19.713], [1.845, 2.038, 17.39], [5.568, 0.071, 14.63], [5.467, 0.377, 22.543], [10.688, 2.12, 24.512], [10.719, 0.367, 22.557], [3.43, 5.827, 18.993], [8.19, 2.542, 18.99], [0.908, 4.084, 17.042], [8.01, 0.992, 14.302], [4.645, 6.0, 15.416], [5.684, 7.886, 16.362], [3.039, 5.146, 17.07], [4.329, 5.442, 20.813], [4.593, 3.943, 18.782], [5.348, 5.33, 13.368], [9.421, 9.254, 20.809], [1.548, 1.909, 20.163], [7.641, 8.817, 17.056], [9.229, 0.641, 18.598], [2.733, 6.917, 15.392], [0.866, 5.73, 15.492], [3.724, 0.706, 15.53], [8.156, 3.118, 15.23], [9.683, 7.567, 14.623], [9.546, 9.694, 14.2], [8.129, 5.686, 18.365], [2.457, 2.391, 14.668]]}, "notes_on_the_results": {"known_limit": "Where our DFT code holds a lanthanide's 4f shell in the core, it uses pslibrary's PAW files with an added f projector. That projector was set by agreement with VASP, so a repeat in VASP isn't wholly independent. "}, "run_times": ["melt and quench of 2 cells with the learned potential PET-MAD, 64 runs (164 atoms): 3,714 to 6,602 s each on 4 vCPUs (AMD EPYC).", "r²SCAN relaxation in our DFT code, 128 runs (164 atoms): 125 to 1,239 s each on 16 vCPUs (AMD EPYC, Intel Xeon).", "HSE06 single point in our DFT code, 4 runs (164 atoms): 522 to 854 s each on 16 vCPUs (AMD EPYC, Intel Xeon)."]}